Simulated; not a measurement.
{"formula": "AuO(OH)", "space_group": "P-1", "property": "spin–orbit splittings at the band edges", "method": {"name": "r²SCAN with spin–orbit coupling", "program": "dft", "known_error": "In our tests on 11 semiconductors with no atom heavier than tellurium, r²SCAN's split-off energies were typically 5% under the measured ones (in Carrier and Wei, arXiv:cond-mat/0403409), while its gaps are usually too narrow, and its spin splittings have had only one test against measurement (Sakano et al., arXiv:1205.3005)."}, "notes": ["The bands, and so the gap, were made self-consistent with spin–orbit coupling, with no atom moved.", "The crystal has an inversion, which with time reversal keeps every level twofold, so no band's spins are split.", "Coordinates of k are in the reciprocal axes of the conventional cell."], "caution": "The crystal's structure or ground state is in some doubt; see the notes after the results.", "values": {"r²SCAN_gap_without_the_coupling_eV": 1.07, "r²SCAN_gap_with_the_coupling_eV": 1.1, "valence_top_at": "Γ", "conduction_bottom_at": "near k = (0.1, 0.33, 0.23)", "valence_spin_splitting_meV": 0, "valence_spin_splitting_coefficient_α_eV_Å": 0, "conduction_spin_splitting_meV": 0, "conduction_spin_splitting_coefficient_α_eV_Å": 0}, "structure": {"cell": {"a": 4.085, "b": 4.625, "c": 5.393, "alpha": 91.59, "beta": 90.8, "gamma": 113.4}, "sites": [["Au", "1a", 0, 0, 0], ["Au", "1f", 0.5, 0, 0.5], ["O", "2i", 0.0558, 0.7765, 0.297], ["O", "2i", 0.2487, 0.7829, 0.8002], ["H", "2i", 0.0826, 0.5389, 0.7523]], "relaxed_in": "r²SCAN", "starting_structure": "a calculated one from the Materials Project"}, "ground_state": {"method": "r²SCAN", "program": "dft", "energy_above_hull_meV_per_atom": 18, "magnetic_order": "none"}, "notes_on_the_results": {"notes": ["Without the coupling, neither edge is a threefold level that lies clear of the other bands, so no split-off energy is given.", "The remaining notes are on the crystal's structure and ground state.", "Learned potentials relaxed some other structures of this formula and put them higher, and DFT didn't calculate them, so one may still be lower.", "In our tests on compounds of Rh, Ir, Pd, Pt or Au with oxygen or a halogen, so narrow a gap in r²SCAN was typically 45 to 65% narrower than HSE06's, which may itself be too wide."]}, "run_times": {"this_property": ["r²SCAN+SOC single point with band energies (8 atoms, 120 k-points, with a search for the band edges over many further k-points): 10 s on 16 vCPUs (Intel Xeon)."]}}